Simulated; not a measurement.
{"formula": "Sr7CaMn5Ti3O24", "space_group": "Cm", "property": "Bader charges", "method": {"name": "r²SCAN+U (U = 1.7 eV on Mn and 1.4 eV on Ti), with Bader's analysis of the density", "program": "our DFT code", "known_error": "In our tests on over 100 crystals, our DFT code's and VASP's mean charges of an element differed by 0.01 e in the median, and by about 0.3 e at most, in perchlorates, where our DFT code's match a calculation with all the electrons."}, "notes": ["Sites are numbered by element in the order of the structure's list, and are given only where an element's atoms differ by 0.05 e or more.", "A Bader charge is not an oxidation state: in a salt it's usually smaller, and in an alloy it also counts how the atoms share the space.", "Our own script averages the atoms' charges, and gives any maximum of the density on a bond between two like atoms of a non-metal or metalloid to those atoms.", "The remaining notes are on the crystal's structure and ground state.", "In our tests on oxides, the gap in r²SCAN with a U missed measured ones by 0.5 eV on average, and was about as often too wide as too narrow.", "r²SCAN+U can choose the wrong magnetic order, or give one to a crystal that really has none."], "caution": "The crystal's structure or ground state is in some doubt; see the notes after the results.", "structure": {"cell": {"a": 10.866, "b": 10.842, "c": 7.648, "beta": 90.02}, "sites": [["Sr", "2a", 0, 0, 0], ["Sr", "2a", 0.0002, 0, 0.4923], ["Sr", "2a", 0.4961, 0, 0.0009], ["Sr", "4b", 0.2487, 0.2481, 0.0004], ["Sr", "4b", 0.2484, 0.2486, 0.4928], ["Ca", "2a", 0.4959, 0, 0.4879], ["Mn", "2a", 0.2491, 0, 0.2473], ["Mn", "2a", 0.2489, 0, 0.7458], ["Mn", "2a", 0.7476, 0, 0.2474], ["Mn", "4b", 0.4982, 0.2492, 0.2473], ["Ti", "2a", 0.7476, 0, 0.7449], ["Ti", "4b", 0.498, 0.2487, 0.7451], ["O", "2a", 0.2391, 0, 0.9984], ["O", "2a", 0.2647, 0, 0.4958], ["O", "2a", 0.7639, 0, 0.4916], ["O", "2a", 0.7327, 0, 1.0024], ["O", "4b", 0.1204, 0.3774, 0.2693], ["O", "4b", 0.1215, 0.3762, 0.7291], ["O", "4b", 0.1242, 0.125, 0.2577], ["O", "4b", 0.1257, 0.1231, 0.7367], ["O", "4b", 0.3717, 0.1226, 0.7554], ["O", "4b", 0.3727, 0.3743, 0.2305], ["O", "4b", 0.3729, 0.3742, 0.7606], ["O", "4b", 0.3741, 0.1239, 0.2387], ["O", "4b", 0.4865, 0.252, 0.4918], ["O", "4b", 0.5104, 0.2464, 1.0021]], "relaxed_in": "r²SCAN+U (U = 1.7 eV on Mn and 1.4 eV on Ti)", "starting_structure": "a calculated one from the Materials Project"}, "values": {"mean_charges_e": {"Sr": 1.62, "Ca": 1.64, "Mn": 2.02, "Ti": 2.37, "O": -1.26}, "charges_of_unlike_sites_e": {"O1": -1.23, "O2": -1.22, "O3": -1.26, "O4": -1.27, "O5": -1.22, "O6": -1.32, "O7": -1.23, "O8": -1.28, "O9": -1.26, "O10": -1.23, "O11": -1.32, "O12": -1.22, "O13": -1.26, "O14": -1.27}, "mean_basin_volumes_Å3": {"Sr": 14.8, "Ca": 11.8, "Mn": 6.6, "Ti": 6.5, "O": 11.8}}, "ground_state": {"method": "r²SCAN+U", "program": "our DFT code", "energy_above_hull_meV_per_atom": 27, "magnetic_order": "ferrimagnetic", "kind_of_order_is_decided_in_this_method": false}, "notes_on_the_results": {"notes": ["The remaining notes are on the crystal's structure and ground state.", "The magnetic order is undecided, since the lowest states are too close to rank with confidence.", "In rougher runs, whose k-points may differ, another magnetic order lies only 1.5 meV per Mn above the one that is given, and has a gap in r²SCAN+U that is about 0.3 eV narrower."]}, "run_times": {"this_property": ["Our DFT code, r²SCAN+U single point with Bader charges (40 atoms, 96 k-points, spin-polarised): 3.4 min on 16 vCPUs (AMD EPYC)."]}}